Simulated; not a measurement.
{"fragment": "Rh(acac)(cod)", "formula": "RhC13H19O2", "covered_by": "CO*, 9 in the cell, or 5.7 a nm²", "abbreviations": {"acac": "acetylacetonate, C5H7O2", "cod": "1,5-cyclooctadiene, C8H12"}, "face": "Rh(111)", "about": "Part of a network of reactions for the thermal atomic layer deposition of Rh on itself. The slab was cut from the crystal at rev-vdW-DF2's lattice (a = 3.811 Å), and is 6.6 Å thick, with its lowest 50% of atoms held. In rev-vdW-DF2's tests of this slab with Cl, CO and an adatom, a finer k-mesh than the energies' moved an energy of adsorption by up to 0.01 eV (0.6%), a wider cell (where the site was the same) by 0.04 eV (2.1%), and more held layers by 0.06 eV (3.0%), where the percentages are of those energies' mean size. The clean slab has no moment in rev-vdW-DF2, but r²SCAN+rVV10 has a magnetic state that is 3 meV an atom lower, which isn't used.", "method": "Plane-wave PAW DFT in our DFT code. rev-vdW-DF2 made the structures and vibrations, from starts that learned potentials proposed, and r²SCAN+rVV10, optB88-vdW and RPBE are single points on those structures. optB88-vdW is close kin to rev-vdW-DF2, so their agreement shows little. RPBE has no dispersion, so it binds large fragments too weakly, to the slab and to each other. A star marks what is adsorbed. Energies are electronic, with no zero-point energy unless they say so. PET-MAD ran with D3 dispersion. The slab is Rh100, with its lowest 50 atoms held, in a cell of 1.57 nm² by 27.5 Å, with a dipole correction. Its k-mesh is 2×2 shifted for structures and 3×3 for energies, which are extrapolated from a Gaussian smearing of 0.2 eV. Each energy had a search for lower electronic states. rev-vdW-DF2's also tested for a magnet, and the other methods have spin only where it found one. In a bond or a structure the slab's atoms are marked (s) and the layer's (l), and z is from the slab's highest atom under the layer alone. Atoms count as bonded within 1.22 times the sum of their covalent radii plus 0.1 Å, and hollows of different stacking aren't told apart. Wavenumbers are with the slab held still, so by the reduced mass the stretch of a bond to one of its atoms is too low, by up to about half where that atom is much the lighter. The layer is held still too, so the stretch of a heavy atom's bond to one of its light atoms can be several times too low. The layer's copies are spectators, and whatever the equation names is added to them. Every structure has that same count, which stay whole on the slab but are arranged anew, and its energy is taken against the layer alone, as its own search arranged it, which needn't be the lowest way. What is added can squeeze the spectators into the rest of a small cell, which can cost more than on a wide face at this coverage. Only a metal atom that is added, bare or in a complex, may bond to spectators, and not if one of its ligands is their like. Any other bond to one counts as another species, and so as another step. Whether such a layer would form, or last at a process's temperature, isn't tested here.", "the_layer_alone_in_rev-vdW-DF2": {"copies_by_their_bonds": {"C to 3 Rh": 9}}, "known_errors": ["Against 9 binding energies of H, O and small molecules on Ru, Rh and Ir, derived from measurements, the mean absolute error was 0.33 eV (29% of the mean size) in rev-vdW-DF2, 0.49 (43%) in r²SCAN+rVV10, 0.33 (29%) in optB88-vdW and 0.29 (25%) in RPBE. In rev-vdW-DF2, all of them were too strong. RPBE's error is mostly that of NH₃ and two alkanes, which it binds too weakly or not at all. In rev-vdW-DF2, 7 differences between them of over 0.2 eV (0.61 on average) were 25% off, and 100% had the right sign. So rev-vdW-DF2 missed our pass mark (0.2 eV and 25%, with differences under 50% off and 85% right in sign). Trends between faces are barely tested. No measured case had a halogen, a precursor or a large ligand, or was on Mo or a compound.", "In all 26 whole reactions that were checked against tabulated enthalpies (of metal halides, carbonyls and RuO₄), all four methods put the way from the gaseous precursor to the film too far uphill, by a mean 1.6 to 1.9 eV a molecule (47% to 57% of the mean size). Their spread doesn't show this error, and how it's shared among the steps is unknown.", "That check is of clean faces. Among spectators only two values were checked, water's binding among O on Ru and CO's barrier to burning among O on Rh (with 0.44 of a layer, against the measured 0.5), and the mean absolute error was 0.18 eV (20% of the mean size) in rev-vdW-DF2, 0.33 (37%) in r²SCAN+rVV10, 0.18 (21%) in optB88-vdW and 0.27 (30%) in RPBE. These are too few for a pass.", "A lower arrangement may exist. A fragment that is no step's reactant has seldom had such a start.", "Of 161 random states and tops on covered faces, a search twice as long from another seed found one lower by over 0.1 eV for 29 (18%), by 1.12 eV at most, and only a higher one for 25. It found one for 1 of the 2 that had none.", "In 14 random cases with no spin in the narrower cells, VASP's r²SCAN+rVV10 gave the saddles' heights over their two ends within 0.008 eV of this program's on average (1.0% of their mean size), and 0.04 eV at worst."], "search": "The learned potential PET-MAD relaxed 56 starts, and then 48 changes to the lowest. The starts brought the free molecule down onto the layer or into a hole in it, or took its poses from the clean face, so a lower form may lie behind a barrier. Another learned potential relaxed the lowest again. DFT relaxed 5 of the proposed structures.", "reaction": "Rh(acac)(cod)(g) → Rh(acac)(cod)*", "its_energy_eV": {"covered": {"rev-vdW-DF2": -2.85, "r²SCAN+rVV10": -3.75, "optB88-vdW": -3.13, "RPBE": 1.23, "range": "4.98 eV, 182% of their mean size (0.90 eV without RPBE)", "signs": "differ, but only by RPBE's"}, "clean": {"rev-vdW-DF2": -2.69, "r²SCAN+rVV10": -3.38, "optB88-vdW": -2.74, "RPBE": 0.5}}, "rise_from_the_clean_face_eV": {"rev-vdW-DF2": -0.17, "r²SCAN+rVV10": -0.37, "optB88-vdW": -0.39, "RPBE": 0.72, "range": "1.11 eV, 269% of their mean size (0.22 eV without RPBE)", "signs": "differ, but only by RPBE's"}, "entrance": "PET-MAD pressed the molecule through the layer onto the slab and lifted it off in several ways, and DFT relaxed only the highest point of the lowest one or two, with the height of its centre held and springs that keep its bonds from stretching far, which can raise it. A point whose layer then moved by over 0.8 Å is passed over, so the easiest way in may be lower. It lay 4.5 Å from the slab, and at -0.73 eV against the free molecule in rev-vdW-DF2. So no clear barrier over the gas was seen, but the potential may hide one further in.", "in_rev-vdW-DF2": {"bonded": "Rh to 2 Rh; C to 1 Rh (×3); O to 1 Rh (×2)", "bonded_on_the_clean_face": "Rh to 2 Rh; C to 1 Rh (×3); O to 1 Rh (×2)", "bonds_to_the_slab_Å": {"Rh1–Rh(s)": [2.94, 3.02], "C6–Rh(s)": [2.24], "O7–Rh(s)": [2.13], "C8–Rh(s)": [2.18], "C10–Rh(s)": [2.18], "O15–Rh(s)": [2.08]}, "own_bonds_Å": {"C2–C6": 1.51, "Rh1–O7": 2.1, "C6–O7": 1.36, "C6–C8": 1.44, "C8–C10": 1.47, "C10–C11": 1.51, "Rh1–O15": 2.15, "C10–O15": 1.39, "Rh1–C16": 2.13, "Rh1–C18": 2.13, "C16–C18": 1.41, "C18–C20": 1.51, "C20–C23": 1.54, "Rh1–C26": 2.17, "C23–C26": 1.52, "Rh1–C28": 2.14, "C26–C28": 1.41, "C28–C30": 1.51, "C16–C33": 1.52, "C30–C33": 1.54}, "bader_charge_e": 0.04, "bader_charges_e": {"Rh1": 0.62, "C2": 0.02, "C6": 0.51, "O7": -1.02, "C8": -0.1, "C10": 0.46, "C11": 0.02, "O15": -0.99, "C16": -0.07, "C18": -0.07, "C20": 0.04, "C23": 0.05, "C26": -0.09, "C28": -0.07, "C30": 0.06, "C33": 0.05}, "work_function_eV": {"the_layer_alone": 6.86, "with_it": 5.19}, "wavenumbers_cm-1": "50 60 65 78 86 99 134 155 167 181 185 197 229 236 246 256 264 273 295 321 330 362 371 382 390 431 442 465 490 500 516 547 561 634 657 684 767 777 802 814 814 831 848 858 876 929 934 945 959 962 979 988 991 994 1002 1048 1064 1074 1139 1153 1156 1167 1196 1201 1211 1227 1254 1266 1286 1304 1321 1345 1350 1351 1354 1376 1398 1401 1415 1417 1418 1420 1421 1451 1456 1477 2739 2856 2897 2911 2913 2922 2927 2955 2959 2961 2967 3000 3021 3024 3028 3054 3066 3071 3073", "to_the_nearest_spectators_Å": ["H9–O(l) 2.29", "H19–O(l) 2.38", "H14–O(l) 2.49"], "structure_Å": "Rh1 0.00 0.00 2.52; C2 -1.95 3.68 2.80; H3 -1.55 3.55 3.82; H4 -1.30 4.44 2.32; H5 -2.97 4.06 2.86; C6 -1.85 2.36 2.09; O7 -0.56 1.95 1.97; C8 -3.01 1.51 2.05; H9 -3.90 1.96 2.50; C10 -3.10 0.04 1.97; C11 -3.96 -0.62 3.02; H12 -3.44 -0.54 3.99; H13 -4.11 -1.69 2.81; H14 -4.94 -0.12 3.11; O15 -1.91 -0.65 1.78; C16 0.94 0.83 4.24; H17 0.42 1.78 4.38; C18 1.87 0.77 3.18; H19 2.04 1.70 2.62; C20 2.98 -0.25 3.12; H21 3.77 -0.02 3.86; H22 3.48 -0.14 2.13; C23 2.48 -1.70 3.26; H24 3.08 -2.34 2.59; H25 2.66 -2.09 4.27; C26 1.01 -1.88 2.91; H27 0.82 -2.57 2.07; C28 -0.09 -1.72 3.78; H29 -1.00 -2.26 3.50; C30 -0.03 -1.27 5.22; H31 -1.04 -0.95 5.51; H32 0.22 -2.13 5.86; C33 0.96 -0.11 5.42; H34 1.98 -0.50 5.57; H35 0.70 0.44 6.34; Rh(s) -1.36 -0.18 -0.17; Rh(s) 1.32 -0.11 -0.10; Rh(s) -2.71 2.24 0.02; Rh(s) -0.04 2.20 -0.09; Rh(s) -4.00 -0.10 -0.01; O(l) -5.25 3.80 2.56; O(l) 3.96 3.10 2.51; O(l) -6.88 1.34 2.62"}, "run_times": ["a search for a fragment's layers with the learned potential PET-MAD (162 atoms): 3,281 s on 16 vCPUs (AMD EPYC).", "anneals by molecular dynamics, and relaxations with a learned potential, and not DFT (118 atoms): 119 s on one shared H100.", "relaxations with a learned potential, and not DFT, 2 runs (118 to 153 atoms): 2 to 4 s each on one shared H100.", "rev-vdW-DF2 relaxation of a slab in our DFT code, 9 runs (118 to 153 atoms): 148 to 1,410 s each on 16 vCPUs (AMD EPYC, Intel Xeon).", "rev-vdW-DF2 single point on a slab in our DFT code, with a search for lower electronic states, 5 runs (118 to 153 atoms): 60 to 1,902 s each on 16 vCPUs (AMD EPYC, Intel Xeon).", "a search for a fragment's poses with the learned potential PET-MAD (135 atoms): 2,110 s on 16 vCPUs (AMD EPYC).", "a search for a fragment's poses among spectators with the learned potential PET-MAD (153 atoms): 4,240 s on 16 vCPUs (Intel Xeon).", "r²SCAN+rVV10 single point on a slab in our DFT code, with a search for lower electronic states, 4 runs (118 to 153 atoms): 470 to 718 s each on 16 vCPUs (AMD EPYC, Intel Xeon).", "optB88-vdW single point on a slab in our DFT code, with a search for lower electronic states, 3 runs (118 to 153 atoms): 175 to 214 s each on 16 vCPUs (AMD EPYC).", "RPBE single point on a slab in our DFT code, with a search for lower electronic states, 3 runs (118 to 153 atoms): 185 to 326 s each on 16 vCPUs (Intel Xeon).", "a run of our DFT code that needed more memory, 2 runs (118 to 153 atoms): 827 to 3,718 s each on 16 vCPUs (Intel Xeon).", "rev-vdW-DF2 single point on a slab in our DFT code, with a search for lower electronic states, 3 runs (118 to 153 atoms): 502 to 930 s each on 32 vCPUs (AMD EPYC, Intel Xeon).", "rev-vdW-DF2 force constants of an adsorbate by finite differences in our DFT code, 6 runs (153 atoms): 1,326 to 5,812 s each on 16 vCPUs (AMD EPYC, Intel Xeon).", "rev-vdW-DF2 relaxation with a molecule's height held in our DFT code, with the learned potential PET-MAD choosing the steps (153 atoms): 3,248 s on 16 vCPUs (Intel Xeon).", "optB88-vdW single point on a slab in our DFT code, with a search for lower electronic states (153 atoms): 444 s on 32 vCPUs (AMD EPYC).", "RPBE single point on a slab in our DFT code, with a search for lower electronic states (153 atoms): 547 s on 32 vCPUs (AMD EPYC)."]}